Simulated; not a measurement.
{"step": "MoO2(acac)2* → MoO2(CH3C(O)CC(CH3)O)(acac)* + H*", "abbreviations": {"acac": "acetylacetonate, C5H7O2"}, "face": "Mo(110)", "about": "Part of a network of reactions for the thermal atomic layer deposition of Mo on itself. The slab was cut from the crystal at rev-vdW-DF2's lattice (a = 3.149 Å), and is 6.7 Å thick, with its lowest 50% of atoms held. In rev-vdW-DF2's tests of this slab with Cl, CO and an adatom, a finer k-mesh than the energies' moved an energy of adsorption by up to 0.03 eV (1.5%), a wider cell (where the site was the same) by 0.02 eV (0.8%), and more held layers by 0.02 eV (0.9%), where the percentages are of those energies' mean size. ", "method": "Plane-wave PAW DFT in our DFT code. rev-vdW-DF2 made the structures and vibrations, from starts that learned potentials proposed, and r²SCAN+rVV10, optB88-vdW and RPBE are single points on those structures. optB88-vdW is close kin to rev-vdW-DF2, so their agreement shows little, and RPBE has no dispersion, so it binds large fragments too weakly. A star marks what is adsorbed. Each fragment is alone in its cell on a clean face, where a film that grows is crowded and rough. Energies are electronic, with no zero-point energy unless they say so. The slab is Mo100, with its lowest 50 atoms held, in a cell of 1.75 nm² by 25 Å, with a dipole correction. Its k-mesh is 2×2 shifted for structures and 3×3 for energies, which are extrapolated from a Gaussian smearing of 0.2 eV. Each energy had a search for lower electronic states. rev-vdW-DF2's also tested for a magnet, and the other methods have spin only where it found one. Wavenumbers are with the slab held still, so by the reduced mass the stretch of a bond to one of its atoms is too low, by up to about half where that atom is much the lighter. Reactants and products are each at their lowest found, and apart, from runs that aren't among those timed here. For a metal complex that any cycle doses, a whole silane, H2, O2, O3 and N2O, that is only among the forms in which it lands from the gas. Free molecules and solids were relaxed in rev-vdW-DF2 too, in cells and meshes of their own, and each method has one cutoff for them and the slab. Atoms count as bonded within 1.22 times the sum of their covalent radii plus 0.1 Å, and hollows of different stacking aren't told apart.", "search": "The learned potential PET-MAD began 18 scans and 40 guesses with the bonds half made, and refined the lowest, which it also tried at 24 other places. Another learned potential climbed from 32 copies of the lowest tops. DFT tried 2 of the lowest paths, and a lower one may exist. Moves between sites and conformers are taken to be faster than the step. One calculator jumped between all these structures, which is the likely cause of any warning on its trajectory's energy.", "known_errors": ["Against 15 barriers of small molecules on Ru, Rh, Ir and NiAl, derived from measurements (three are those of functionals that match molecular beams, one of them RPBE), the mean absolute error was 0.41 eV (46% of the mean size) in rev-vdW-DF2, 0.50 (55%) in r²SCAN+rVV10, 0.35 (39%) in optB88-vdW and 0.16 (18%) in RPBE. On average rev-vdW-DF2 put the 7 from the gas 0.56 eV (77%) too low, the 5 splittings on the surface 0.29 eV (31%) too low and the 3 recombinations 0.28 eV (22%) too high. In rev-vdW-DF2, 29 differences between them of over 0.2 eV (0.87 on average) were 58% off, and 86% had the right sign. So rev-vdW-DF2 missed our pass mark (0.2 eV and 25%, with differences under 50% off and 85% right in sign). RPBE met it. Trends between faces are barely tested. No measured case had a halogen, a precursor or a large ligand, or was on Mo or a silicide.", "In all 26 whole reactions that were checked against tabulated enthalpies (of metal halides, carbonyls and RuO₄), all four methods put the way from the gaseous precursor to the film too far uphill, by a mean 1.6 to 1.9 eV a molecule (47% to 57% of the mean size). Their spread doesn't show this error, and how it's shared among the steps is unknown.", "A random 162 steps were searched again on PET-MAD alone, about three times as hard and from another seed. In rev-vdW-DF2 its top was over 0.1 eV lower (about 14% of a typical barrier) in 24, and that much higher in 11. Only 10 of the lower ones were converged saddles that lead to the products, and those were at most 0.5 eV lower.", "As a test of the program alone, VASP made r²SCAN+rVV10 single points on the same structures for 1099 steps of smaller fragments without spin. Its barriers differed from our DFT code's by a mean 0.004 eV (0.6% of their mean size), and by at most 0.03."], "outcome": "The top is a saddle that was converged on DFT's forces, with a negative curvature along its mode. DFT relaxations from its two sides gave the structures before and after it. Those could stop at 0.05 eV/Å, so either may be a shelf and no true minimum.", "top_above_the_reactants_eV": {"rev-vdW-DF2": 0.59, "r²SCAN+rVV10": 0.68, "optB88-vdW": 0.68, "RPBE": 0.7, "range": "0.11 eV, 17% of their mean size (0.09 eV without RPBE)"}, "top_above_the_free_molecule_eV": {"rev-vdW-DF2": -5.41, "r²SCAN+rVV10": -5.99, "optB88-vdW": -5.27, "RPBE": -2.04, "range": "3.95 eV, 84% of their mean size (0.72 eV without RPBE)", "signs": "agree"}, "reaction_energy_eV": {"rev-vdW-DF2": -1.16, "r²SCAN+rVV10": -1.36, "optB88-vdW": -0.97, "RPBE": 0.07, "range": "1.43 eV, 161% of their mean size (0.39 eV without RPBE)", "signs": "differ, but only by RPBE's"}, "rates": {"about": "By transition-state theory, at kT/h over the highest in free energy of the top and the two sides, with no tunnelling, diffusion or count of equivalent paths. Where two fragments meet, a constant is per site, and is to be multiplied by both coverages. The adsorbate's atoms vibrate harmonically on a rigid slab, with imaginary modes and those under 50 cm⁻¹ raised to that, which understates the entropy of what is loosely bound.", "°C": [200, 300, 400], "forward": {"rev-vdW-DF2_zero_point_change_to_the_top_eV": -0.16, "rev-vdW-DF2_prefactor_over_the_top_at_300_°C_per_s": "3.4e+12", "log10_rate_constant_per_s": {"rev-vdW-DF2": [7.8, 8.7, 9.3], "r²SCAN+rVV10": [6.9, 7.9, 8.6], "optB88-vdW": [6.9, 7.9, 8.7], "RPBE": [6.6, 7.7, 8.5], "range": [1.2, 1.0, 0.8], "range_without_RPBE": [0.9, 0.8, 0.7]}}, "backward": {"rev-vdW-DF2_zero_point_change_to_the_top_eV": 0.06, "rev-vdW-DF2_prefactor_over_the_top_at_300_°C_per_s": "1.1e+14", "log10_rate_constant_per_s": {"rev-vdW-DF2": [-5.3, -1.9, 0.4], "r²SCAN+rVV10": [-8.4, -4.5, -1.7], "optB88-vdW": [-4.3, -1.1, 1.2], "RPBE": [6.6, 7.9, 8.8], "range": [15.0, 12.4, 10.5], "range_without_RPBE": [4.1, 3.4, 2.9]}}, "from_the_gas": {"about": "Of an ideal gas that is trapped at every collision, and then either leaves or takes this step, on 15 sites a nm².", "collisions_per_site_and_s_at_10_Pa": [4500.0, 4100.0, 3700.0], "log10_chance_per_collision": {"rev-vdW-DF2": [0.0, 0.0, 0.0], "r²SCAN+rVV10": [0.0, 0.0, 0.0], "optB88-vdW": [0.0, 0.0, 0.0], "RPBE": [0.0, 0.0, 0.0], "range": [0.0, 0.0, 0.0], "range_without_RPBE": [0.0, 0.0, 0.0]}}}, "in_rev-vdW-DF2": {"apart": {"MoO2(acac)2*": "Mo to 4 Mo; C to 1 Mo (×2); C to 3 Mo; H to 1 Mo; O to 1 Mo; O to 3 Mo (×2)", "MoO2(CH3C(O)CC(CH3)O)(acac)*": "Mo to 4 Mo; C to 1 Mo (×2); O to 3 Mo (×3); C to 2 Mo (×3); O to 2 Mo (×2)", "H*": "H to 3 Mo"}, "along_the_path": {"before": {"eV_against_the_top_on_the_structures_mesh": -0.64, "parting_C8–H9_Å": 1.13, "bonded": "Mo to 4 Mo; C to 2 Mo; H to 1 Mo; C to 1 Mo; O to 1 Mo; O to 3 Mo (×2)"}, "top": {"eV_against_the_top_on_the_structures_mesh": 0.0, "parting_C8–H9_Å": 1.57, "bonded": "Mo to 4 Mo; C to 3 Mo; H to 2 Mo; C to 1 Mo; O to 1 Mo; O to 3 Mo (×2)"}, "after": {"eV_against_the_top_on_the_structures_mesh": -1.09, "parting_C8–H9_Å": 2.99, "bonded": "Mo to 4 Mo; C to 1 Mo (×2); C to 3 Mo; H to 3 Mo; O to 1 Mo; O to 3 Mo (×2)"}}, "at_the_top": {"bonds_to_the_slab_Å": {"Mo1–Mo(s)": [2.59, 2.94, 2.97, 3.29], "C8–Mo(s)": [2.24, 2.35, 2.39], "H9–Mo(s)": [1.91, 2.15], "C10–Mo(s)": [2.17], "O15–Mo(s)": [2.04], "O30–Mo(s)": [2.06, 2.1, 2.15], "O31–Mo(s)": [2.08, 2.09, 2.09]}, "own_bonds_Å": {"C2–C6": 1.5, "Mo1–O7": 2.07, "C6–O7": 1.31, "C6–C8": 1.44, "C8–C10": 1.55, "C10–C11": 1.51, "Mo1–O15": 2.11, "C10–O15": 1.41, "C16–C20": 1.5, "Mo1–O21": 2.05, "C20–O21": 1.29, "C20–C22": 1.4, "C22–C24": 1.4, "C24–C25": 1.5, "Mo1–O29": 2.06, "C24–O29": 1.29, "Mo1–O30": 2.29, "Mo1–O31": 2.09}, "bader_charge_e": -2.83, "bader_charges_e": {"Mo1": 1.7, "C2": 0.02, "C6": 0.67, "O7": -1.08, "C8": -0.53, "C10": 0.25, "C11": 0.03, "O15": -1.06, "C16": 0.02, "C20": 0.73, "O21": -1.12, "C22": -0.04, "C24": 0.74, "C25": 0.02, "O29": -1.11, "O30": -1.11, "O31": -1.09}, "work_function_eV": {"clean": 4.84, "with_it": 4.08}, "d_band_centre_of_the_bonded_atoms_when_clean_eV": -0.2, "largest_move_of_a_slab_atom_Å": 0.18, "wavenumbers_cm-1": "1121i 42 47 59 72 92 96 105 114 128 153 157 165 167 181 182 214 224 227 249 265 276 292 306 321 335 377 381 400 421 439 452 467 477 484 501 525 534 551 568 583 639 648 663 714 775 806 851 892 931 937 975 986 1000 1008 1012 1017 1018 1054 1094 1176 1242 1269 1277 1337 1338 1343 1344 1346 1355 1393 1411 1412 1414 1420 1423 1427 1431 1513 1519 2907 2918 2928 2931 2982 2983 2997 3001 3015 3018 3052 3054 3115", "structure_Å": "Mo1 0.00 0.00 2.25; C2 3.66 -1.88 3.39; H3 3.86 -1.56 4.43; H4 3.15 -2.85 3.44; H5 4.61 -1.98 2.85; C6 2.77 -0.84 2.76; O7 1.62 -0.66 3.35; C8 3.18 0.08 1.73; H9 4.69 0.44 1.49; C10 2.72 1.53 2.05; C11 3.29 2.16 3.31; H12 2.88 1.65 4.21; H13 4.39 2.09 3.32; H14 3.00 3.22 3.36; O15 1.31 1.64 2.06; C16 -2.38 2.70 4.66; H17 -1.55 3.28 5.09; H18 -3.19 2.60 5.39; H19 -2.75 3.28 3.79; C20 -1.89 1.38 4.17; O21 -0.79 1.43 3.49; C22 -2.59 0.20 4.44; H23 -3.49 0.27 5.05; C24 -2.16 -1.08 4.07; C25 -2.92 -2.30 4.51; H26 -3.32 -2.81 3.62; H27 -3.74 -2.06 5.20; H28 -2.23 -3.01 4.99; O29 -1.12 -1.33 3.35; O30 -2.10 0.13 1.33; O31 0.42 -1.82 1.32; Mo(s) 0.86 1.79 0.08; Mo(s) 1.92 -0.91 0.17; Mo(s) -1.78 1.76 0.12; Mo(s) -0.87 -0.88 -0.03; Mo(s) 3.67 1.71 0.10; Mo(s) 4.63 -0.84 0.07; Mo(s) -3.58 -0.81 0.09; Mo(s) 0.11 -3.45 0.05"}}, "notes": ["Whatever has over nine atoms other than H is in a wider cell than the rest. Each energy is taken against its own cell's clean slab."], "run_times": ["a search for a fragment's poses with the learned potential PET-MAD (131 atoms): 2,301 s on 16 vCPUs (AMD EPYC).", "a search for a step's saddles with the learned potential PET-MAD (131 atoms): 603 s on 16 vCPUs (AMD EPYC).", "rev-vdW-DF2 search for a saddle and its ends in our DFT code, with the learned potential PET-MAD choosing the steps (131 atoms): 1,515 s on 16 vCPUs (AMD EPYC).", "rev-vdW-DF2 relaxation of a slab in our DFT code (100 atoms): 112 s on 16 vCPUs (AMD EPYC).", "rev-vdW-DF2 single point on a slab in our DFT code, with a search for lower electronic states, 3 runs (100 to 131 atoms): 64 to 758 s each on 16 vCPUs (AMD EPYC).", "r²SCAN+rVV10 single point on a slab in our DFT code, with a search for lower electronic states, 2 runs (100 to 131 atoms): 253 to 458 s each on 16 vCPUs (AMD EPYC, Intel Xeon).", "optB88-vdW single point on a slab in our DFT code, with a search for lower electronic states, 2 runs (100 to 131 atoms): 78 to 125 s each on 16 vCPUs (AMD EPYC).", "RPBE single point on a slab in our DFT code, with a search for lower electronic states, 2 runs (100 to 131 atoms): 63 to 142 s each on 16 vCPUs (AMD EPYC, Intel Xeon).", "searches for saddles and their ends with a learned potential, and not DFT (131 atoms): 28 s on one shared H100.", "rev-vdW-DF2 force constants of an adsorbate by finite differences in our DFT code, 6 runs (131 atoms): 1,068 to 2,871 s each on 16 vCPUs (AMD EPYC, Intel Xeon)."]}